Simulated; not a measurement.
{"formula": "Ca11Al14O32", "space_group": "C2", "property": "point defect", "of": {"defect": "Si on Al's site", "site": ["Al", "4c", 0.0176, 0.1269, 0.2868]}, "method": {"name": "HSE06 supercell at one k-point, with the atoms held where r²SCAN left them after a search in PBEsol, and corrected for its size", "program": "VASP 6.6.1, with our DFT code for the band gap and the permittivities, and pydefect 0.10.1 for the correction", "known_error": "Twenty donors' levels were 0.13 eV from measured ones on average, but the eight deeper than 0.1 eV were 0.3 off and the worst 1.2."}, "notes": ["Only the nearest neighbours are listed, so longer bonds may be left out.", "The remaining notes are on the crystal's structure and ground state.", "The gap in r²SCAN is typically 20 to 30% too narrow, by our tests."], "caution": "Some of these results are doubtful; see the notes after them.", "values": {"host_band_gap_eV": 4.9, "stable_charges": [1, 0], "transition_levels": [{"charges": "+1/0", "above_valence_band_eV": null, "below_conduction_band_eV": null}]}, "structure": {"cell": {"a": 16.972, "b": 11.986, "c": 11.945, "beta": 134.74}, "sites": [["Ca", "2a", 0, 0, 0], ["Ca", "2a", 0, 0.4742, 0], ["Ca", "2b", 0, 0.7275, 0.5], ["Ca", "4c", 0.1124, 0.8637, 0.8609], ["Ca", "4c", 0.1338, 0.3558, 0.3882], ["Ca", "4c", 0.2477, 0.1111, 0.6321], ["Ca", "4c", 0.2499, 0.6098, 0.8871], ["Al", "2a", 0, 0.7359, 0], ["Al", "2b", 0, 0.9886, 0.5], ["Al", "4c", 0.017, 0.5936, 0.2498], ["Al", "4c", 0.0176, 0.1269, 0.2868], ["Al", "4c", 0.1255, 0.3592, 0.8735], ["Al", "4c", 0.2263, 0.8772, 0.2124], ["Al", "4c", 0.2325, 0.8434, 0.7496], ["Al", "4c", 0.2492, 0.6098, 0.6251], ["O", "4c", 0.0325, 0.2602, 0.7382], ["O", "4c", 0.0434, 0.4652, 0.8492], ["O", "4c", 0.0556, 0.6449, 0.1548], ["O", "4c", 0.0622, 0.0582, 0.4525], ["O", "4c", 0.0644, 0.6787, 0.748], ["O", "4c", 0.0683, 0.0458, 0.8844], ["O", "4c", 0.0948, 0.8274, 0.034], ["O", "4c", 0.1008, 0.8968, 0.6555], ["O", "4c", 0.1475, 0.5534, 0.436], ["O", "4c", 0.1497, 0.1633, 0.3613], ["O", "4c", 0.1805, 0.4235, 0.2456], ["O", "4c", 0.1918, 0.0145, 0.2232], ["O", "4c", 0.1926, 0.7106, 0.6571], ["O", "4c", 0.2148, 0.4128, 0.8607], ["O", "4c", 0.2174, 0.3052, 0.0659], ["O", "4c", 0.2189, 0.2957, 0.6302]], "relaxed_in": "r²SCAN", "starting_structure": "a calculated one from the Materials Project"}, "ground_state": {"method": "r²SCAN", "program": "our DFT code", "energy_above_hull_meV_per_atom": 14, "magnetic_order": "none"}, "notes_on_the_results": {"notes": ["Charges from +1 to −1 were calculated, in a supercell of 57 atoms whose images lie 10.4 Å apart. There, at one mean-value k-point, away from Γ, VASP relaxed twelve defect structures with PBEsol, and then, with r²SCAN, the best at each charge that the defect held. A relaxation stops, often at its first step in the second functional, once it is predicted to gain under 4 meV more in the first or 8 meV in the second, and that gain is counted. One that runs out of steps may have up to 50 meV left. The size correction (after Kumagai and Oba) uses a static permittivity of 5.8 to 6.3 by axis. Of three sites it is on the one that is lowest at a charge of +1, by 0.33 and 0.52 eV in PBEsol. Its other charges were started only there, and on another site its levels may differ. Of the eight sites that Al has, only three were calculated.", "VASP then ran HSE06 on two of the defect's structures and on the perfect cell, with the atoms held. Those are the states that were stable in r²SCAN or might become so, and the hybrid hasn't tested any other charge. The valence-band top is the perfect cell's highest level, moved by r²SCAN's step from its k-point to the true top, and the gap of 4.9 eV is HSE06's by our DFT code.", "A carrier is widely spread in the hybrid. In so small a cell its exchange with itself and the size correction then make its level too deep, so that isn't settled.", "As the Fermi level rises through the gap, the defect's charge goes from +1 to 0. (+1/0) isn't settled, and came out 4.77 eV above the valence-band top and 0.13 eV below the conduction-band bottom. No negative state was found to be stable in the gap.", "Counting from the valence-band top, the study from r²SCAN's energies, in the same gap, has (+1/0) shallow, about 0.2 eV from the conduction-band bottom by a hydrogen-like model.", "At a charge of +1, it has 4 O at 1.62 to 1.67 Å, where Al had 4 O at 1.73 to 1.79 Å. At a charge of 0, with one unpaired electron and 34% of the atoms' spin on six Ca and one O, it has 4 O at 1.62 to 1.66 Å, where Al had 4 O at 1.73 to 1.79 Å.", "At a charge of 0 a carrier has a wide orbital, which in so small a cell gains up to 0.15 eV too much by exchange with itself, so it may be bound that much less.", "HSE06 often makes so wide a gap too narrow, by a few tenths of an eV or, in the widest, by over 2 eV, so levels may lie further from one edge or both than is given, and one just inside the true gap may be missed."]}, "run_times": {"this_property": ["Our DFT code, r²SCAN single point (57 atoms, 16 k-points): 16 s on 16 vCPUs (AMD EPYC).", "Our DFT code, HSE06 single point (57 atoms, 2×2×2 k-mesh): 3.5 min on 32 vCPUs (AMD EPYC).", "Our DFT code, r²SCAN single point with band energies (57 atoms, 3×3×3 k-mesh, bands at 4 k-points): 28 s on 16 vCPUs (AMD EPYC).", "Our DFT code, r²SCAN DFPT Γ-point phonons, permittivity and Born charges with their ground state (57 atoms, 16 k-points, further k-points of its own for the field's response): 6.4 min on 16 vCPUs (AMD EPYC).", "pydefect, finite-size charge corrections, 12 runs: 1 to 2 s each on 4 vCPUs (AMD EPYC), summing to 23 s.", "Its runs, timed or not, include those on the perfect crystal, and the semilocal search for the defect's structures."]}}